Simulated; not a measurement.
{"formula": "Ce3Ru4Ge13", "space_group": "P4_2mc", "property": "orbital make-up of the electronic states", "method": {"name": "r²SCAN, with Löwdin's projections of the states", "program": "our DFT code", "known_error": "In our tests on 61 crystals, our DFT code and VASP agreed within 0.05 eV on a centre and 1 point on a share nine times in ten, but another choice of orbitals often changes a share by 10 to 60% of itself, and typically moves a centre by 0.1 eV, or by 0.3 for an early metal's d and 0.7 for a metal's p."}, "notes": ["Our DFT code projects the states on free atoms' orbitals, made orthogonal by Löwdin's method, and our own script averages over energy, so counts and shares are approximate.", "A shell's centre is the mean energy of the middle 80% of its filled states, over all its element's atoms, and its marks are the means around their 10% and 90% points. Its count includes its share of the bonds, so a formally empty shell has one too.", "Energies are from the Fermi level, and states are counted down to −12 eV, or −17 for Ce 5d, Ge 4s and Ge 4p. A shell may have gaps between its marks, so its centre is a mean and needn't be a level. Weight in a distant band can pull a mark far out, and the centre too.", "Densities of states are of both spins, and are converged to about 5%, except beside narrow peaks and in dips. Those at the Fermi level are averaged over about 0.1 eV, so beside a steep edge they take in its tail.", "The rest of the states lies in shells that aren't named, such as most elements' outer s, or in no orbital, as between the atoms. Most metals' empty p shells aren't projected on, so their neighbours' counts and shares take in part of that weight.", "The d shell of Ce is wide enough to take in part of the neighbours' states, so its weight in the filled states and at the Fermi level can be too high.", "These states are calculated without spin–orbit coupling, which would split Ce 4f.", "The remaining notes are on the crystal's structure and ground state.", "r²SCAN leaves the 4f electron of trivalent Ce at the Fermi level, which can make an insulator a metal. A partly filled 4f shell has several states in r²SCAN, and a calculation can end in one that is up to 0.1 eV per atom above the lowest.", "r²SCAN can give a metal moments that are too large, or that the real one lacks, and can choose the wrong order."], "caution": "The crystal's structure or ground state is in some doubt; see the notes after the results.", "structure": {"cell": {"a": 9.041, "c": 9.049}, "sites": [["Ce", "2a", 0, 0, 0], ["Ce", "4e", 0.2517, 0.5, 0.2453], ["Ru", "8f", 0.249, 0.2516, 0.4978], ["Ge", "2c", 0, 0.5, 0.7658], ["Ge", "4d", 0.3406, 0, 0.9238], ["Ge", "4d", 0.3566, 0, 0.5284], ["Ge", "4e", 0.25, 0.5, 0.619], ["Ge", "4e", 0.3264, 0.5, 0.9038], ["Ge", "8f", 0.1538, 0.1825, 0.7466]], "relaxed_in": "r²SCAN", "starting_structure": "a calculated one from the Materials Project"}, "values": {"filled_shells": {"Ce 5d": {"electrons_per_atom": 2.4, "centre_eV": -3.12, "lower_mark_eV": -8.7, "upper_mark_eV": -0.7}, "Ce 4f": {"electrons_per_atom": 1.1, "centre_eV": -0.55, "lower_mark_eV": -2.4, "upper_mark_eV": -0.1}, "Ru 4d": {"electrons_per_atom": 7.4, "centre_eV": -2.44, "lower_mark_eV": -5.0, "upper_mark_eV": -0.8}, "Ge 4s": {"electrons_per_atom": 1.4, "centre_eV": -8.26, "lower_mark_eV": -10.8, "upper_mark_eV": -3.7}, "Ge 4p": {"electrons_per_atom": 2.5, "centre_eV": -3.05, "lower_mark_eV": -7.6, "upper_mark_eV": -0.6}}, "states_at_the_fermi_level_per_eV_per_atom": 0.49, "mean_states_per_eV_per_atom_in_ranges_from_the_fermi_level": {"−1.5 to 0 eV": 0.75, "−0.3 to 0 eV": 0.69, "0 to 0.3 eV": 0.53, "0 to 1.5 eV": 1.46}, "shares_at_the_fermi_level_percent": {"Ce 4f": 36, "Ge 4p": 35, "Ru 4d": 15, "Ce 5d": 7, "Ge 4s": 4, "the rest": 3}, "states_at_the_fermi_level_per_eV_per_atom_of_its_element": {"Ce 5d": 0.22, "Ce 4f": 1.17, "Ru 4d": 0.37, "Ge 4s": 0.031, "Ge 4p": 0.26}}, "ground_state": {"method": "r²SCAN", "program": "our DFT code", "energy_above_hull_meV_per_atom": 68, "magnetic_order": "ferrimagnetic", "kind_of_order_is_decided_in_this_method": false}, "notes_on_the_results": {"notes": ["Within 1.5 eV of the Fermi level the density of states, per eV and atom and averaged over about 0.1 eV, is highest (3.06) at +1.10 eV. It stays above half of that from +0.68 to +1.33 eV. Within 1.5 eV of the Fermi level it is lowest (0.45) at +0.10 eV.", "The remaining notes are on the crystal's structure and ground state.", "The crystal's relaxation moved far from the starting structure.", "The crystal's relaxation began in space group Pm-3n with 40 atoms in the primitive cell, and didn't keep that symmetry.", "The magnetic order is undecided, since the lowest states are too close to rank with confidence."]}, "run_times": {"this_property": ["Our DFT code, r²SCAN single point with density of states (40 atoms, 4×4×4 k-mesh, 8×8×8 k-mesh for the density of states, spin-polarised): 67 min on 16 vCPUs (Intel Xeon)."]}}